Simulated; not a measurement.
{"formula": "Ba6Ca2Ru3TaO18", "space_group": "Cm", "property": "surface energy and band edges", "of": {"face": "(0 0 1)", "terminations": ["half a plane of Ca, with 2 O at 1.26 Å beneath it as cut", "half a plane of Ca, with 2 O at 1.21 Å beneath it as cut"]}, "method": {"name": "r²SCAN on a slab, with HSE06 for the band edges that are marked so", "program": "dft"}, "notes": ["The cut leaves half of one plane on each side, and a face that ends in a whole plane can have very different values.", "The cut breaks 16.4 Ba–O (2.97 to 3.32 Å) and 9.8 Ca–O (2.24 to 2.27 Å) bonds per nm², for the two new faces together.", "The slab's two sides differ, so its energy and stress are their means, and any pair of numbers is in the order of the terminations.", "The slab is bare and stoichiometric. A learned potential (PET-OMat) chose its cut and starting positions, from which r²SCAN relaxed it, with its middle held.", "The values leave out spin–orbit coupling.", "The remaining notes are on the crystal's structure and ground state.", "The magnetic orders were compared without spin–orbit coupling, which is strong on Ru, and can change which is lowest.", "r²SCAN can choose the wrong magnetic order, or give one to a crystal that really has none."], "caution": "Some of these results are doubtful; see the notes after them.", "values": {"mean_surface_energy_J_per_m2": null, "ionisation_energy_eV": null, "electron_affinity_eV": null}, "structure": {"cell": {"a": 10.288, "b": 5.931, "c": 14.692, "beta": 91.18}, "sites": [["Ba", "2a", 0, 0, 0], ["Ba", "2a", 0.0059, 0, 0.6961], ["Ba", "2a", 0.3299, 0, 0.5013], ["Ba", "2a", 0.3372, 0, 0.1903], ["Ba", "2a", 0.6626, 0, 0.3378], ["Ba", "2a", 0.6723, 0, 0.8434], ["Ca", "2a", 0.6689, 0, 0.0904], ["Ca", "2a", 0.6687, 0, 0.5929], ["Ru", "2a", 0.0071, 0, 0.2463], ["Ru", "2a", 0.3301, 0, 0.9331], ["Ru", "2a", 0.3441, 0, 0.7501], ["Ta", "2a", 0.9926, 0, 0.4369], ["O", "2a", 0.1484, 0, 0.3483], ["O", "2a", 0.1878, 0, 0.8324], ["O", "2a", 0.4775, 0, 0.0105], ["O", "2a", 0.5065, 0, 0.6928], ["O", "2a", 0.8231, 0, 0.486], ["O", "2a", 0.861, 0, 0.1671], ["O", "4b", 0.0615, 0.2399, 0.5073], ["O", "4b", 0.0932, 0.2325, 0.1833], ["O", "4b", 0.2448, 0.2333, 0.9951], ["O", "4b", 0.2745, 0.2317, 0.6755], ["O", "4b", 0.4115, 0.2257, 0.8453], ["O", "4b", 0.4261, 0.2756, 0.3328]], "relaxed_in": "r²SCAN", "starting_structure": "a calculated one from the Materials Project", "slab": {"atoms": 120, "thickness_A": 29.4, "surface_cell": {"a": 5.93, "b": 10.29, "gamma": 90.0}}}, "ground_state": {"method": "r²SCAN", "program": "dft", "energy_above_hull_meV_per_atom": 10, "magnetic_order": "antiferromagnetic"}, "notes_on_the_results": {"notes": ["The slab, or the cell that it's set against, may not have kept the crystal's state of spins and orbitals, since the slab has under a quarter of that cell's gap. So its figures are unreliable, and none is given as a value.", "The remaining notes are on the crystal's structure and ground state.", "The crystal's relaxation began in space group P3m1 with 30 atoms in the primitive cell, and didn't keep that symmetry.", "Without a U, the gap in r²SCAN of a compound with moments on an open d shell can be several times too narrow."], "on_the_method": {"known_error": "None applies, since it gives no value."}}, "run_times": {"this_property": ["The learned potential PET-OMat, first guess at the structure, which DFT may not use (60 atoms): 24 s on 4 vCPUs (AMD EPYC).", "The learned potential PET-OMat, screening and relaxations of candidate slabs, 9 runs: from 10 s (at most 96 atoms) to 20 min (at most 200 atoms, 11 faces) on 16 vCPUs (AMD EPYC), summing to 38 min.", "r²SCAN single point, 16 runs (spin-polarised): from 32 min (180 atoms, 8 k-points, cell with vacuum) to 5.0 h (180 atoms, 40 k-points, cell with vacuum) on 32 vCPUs, summing to 22 h.", "r²SCAN single point, 11 runs (spin-polarised): from 2.5 min (60 atoms, 20 k-points) to 39 min (120 atoms, 8 k-points, cell with vacuum) on 16 vCPUs, summing to 2.0 h.", "r²SCAN single point, out of memory (300 atoms, 20 k-points, spin-polarised, cell with vacuum): 13 s on 16 vCPUs (AMD EPYC).", "r²SCAN single point, out of memory (300 atoms, 4 k-points, spin-polarised, cell with vacuum): 5 s on 32 vCPUs (Intel Xeon).", "r²SCAN single point, with its SCF unconverged, 2 runs (300 atoms, 4 k-points, spin-polarised, cell with vacuum): 2.3 to 3.7 h each on 32 vCPUs (Intel Xeon).", "r²SCAN single point, with its SCF unconverged (120 atoms, 8 k-points, spin-polarised, cell with vacuum): 2.2 h on 16 vCPUs (Intel Xeon).", "r²SCAN relaxation in a fixed cell, 4 runs (spin-polarised, cell with vacuum): from 11 min (60 atoms, 6 k-points, 8 steps) to 3.7 h (120 atoms, 12 k-points, 9 steps) on 16 vCPUs, summing to 4.4 h.", "r²SCAN relaxation in a fixed cell, 2 runs (120 atoms, 28 k-points, spin-polarised, cell with vacuum): 47 min (3 steps) and 98 min (10 steps) on 32 vCPUs (AMD EPYC).", "r²SCAN single point with band energies, 2 runs (120 atoms, 60 k-points, bands at 18 k-points, spin-polarised, cell with vacuum): 46 to 87 min each on 32 vCPUs.", "r²SCAN single point with band energies (60 atoms, 10 k-points, bands at 1 k-point, spin-polarised): 1.7 min on 16 vCPUs (AMD EPYC).", "HSE06 single point with band energies (60 atoms, 6 k-points, bands at 4 k-points, spin-polarised): 21 min on 32 vCPUs (AMD EPYC).", "HSE06 single point, 2 runs (60 atoms, 8 k-points, spin-polarised, cell with vacuum): 46 to 78 min each on 32 vCPUs (AMD EPYC).", "Together these used 1273 vCPU-hours.", "These runs were for 8 cuts of its faces together."]}}